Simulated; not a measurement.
{"film": "amorphous In–Ga–Zn oxide (In:Ga:Zn = 1:3:6)", "defect": "one added H", "method": "Plane-wave PAW DFT in VASP 6.6.1, with the potentials In_d, Ga_d_GW, Zn, O and H, at 450 eV, in a periodic amorphous cell of about 72 metal atoms, made self-consistent at the one k-point (¼, ¼, ¼). Each run begins with a rough one in PBEsol, which in a charged cell gives a BRMIX warning, as it starts from neutral atoms. Every run is a single point at a structure that r²SCAN relaxed in our DFT code, in a cell that a learned potential had quenched. A defect's structure is a minimum from a search about one site. It needn't be the lowest there, nor its charge the stable one. The cell has one defect for about 100 O, and a uniform background cancels any charge. Its O are matched to the perfect film's by the least movement, which also names any vacant site, and a distance from the defect is from the nearest of that site and its H. r²SCAN and LAK are meta-GGAs, and HSE06 is a screened hybrid. A quadrupole coupling, as NMR sees it, is C_Q = eQV_zz/h, where V_zz is the largest principal value in size of the electric field gradient at the nucleus, with the atoms at rest and no spin. η is that tensor's asymmetry, from 0 to 1, and near 1 the sign of C_Q means little. Q is 2.85783 for ²H, −25.58 for ¹⁷O, 772 for ¹¹⁵In, 107 for ⁷¹Ga and 122 for ⁶⁷Zn, in mb (Pyykkö, Mol. Phys. 116, 1328, 2018), the last good to 8%. The cores are frozen, so their polarisation is left out. The atoms described are any H, any hydroxyl's O, the nearest metal to any H on metal and, where electrons are trapped, the nearby metal or pair of metals whose spheres gain most s electrons in r²SCAN. Beside an H, those must also match the metals that hold the electrons in our DFT code. If that leaves no O or no metal, the most changed one is added, which is that within 4 Å whose 1s level the defect moves most, up or down. In, Ga and Zn count as bonded to O within 2.65, 2.35 and 2.5 Å, and to H within 2.45, 2.2 and 2.25, and H to O within 1.3.", "film's_making": "The film is modelled by 8 cubic, periodic and stoichiometric cells of 154 atoms, with no surface and no hydrogen of their own. A learned potential cooled each from a melt, at 10 K/ps from 1,900 to 700 K, at no pressure. r²SCAN relaxed the cells to zero pressure, though a cube keeps a shear stress of about 1 GPa, and aged them: it put a vacancy (neutral, and +2) or a proton at each O, or a hydride beside each metal atom, relaxed, undid that and relaxed again, and kept any form that was over 0.04 eV lower with no O–O or metal–metal bond. A wider search can still find lower ones. A sputtered or ALD film isn't made so, and its structure may differ.", "known_errors": "Against PySCF's r²SCAN with all electrons in 11 small molecules, the gradients at In, Ga and Zn were on average 10 to 12% too small with the usual potentials, and 2 to 4% with semicore ones, which free the next s and p shells. With either they were about 4% too small at O, and 3% too large at H. In four cells of amorphous InGaZnO₄, semicore potentials raised In's by 10%, Ga's by 9% and Zn's by 4%. No value here is corrected for that. In five defects' cells with the usual potentials, a cutoff of 600 eV or four k-points moved an element's in r²SCAN by under 1% on average. No larger cell was tried, and no second code has repeated a film.", "lab_check": "Against seven measured couplings of Zn, Ga and O in crystalline oxides and hydroxides, r²SCAN's median miss was 20%, which misses our bar of 15%, LAK's 20% and HSE06's 18%. r²SCAN's were 20 to 26% too small at three Ga, 43% at the one Zn, and up to 17% too large at three O. With semicore potentials, which we tried afterwards, its median miss was 18%. We found none at In or H, or in a film.", "series": "Quadrupole couplings: added H atoms in amorphous In–Ga–Zn oxide (In:Ga:Zn = 1:3:6)", "cell": {"name": "cell 4, site 70", "atoms_with_no_defect": "In7 Ga21 Zn42 O84", "side_Å": 12.47, "film's_density_g/cm³": 5.44}, "charge": "+1", "hydrogen_is": "a hydroxyl", "atoms_within_4_Å_of_the_defect_or_described_below,_by_their_numbers_in_this_cell,_xyz_in_Å": "H 154: 0.00 0.00 0.00; O 149: 0.81 -0.29 0.50; O 118: -1.36 0.85 -1.03; Zn 31: 0.87 1.06 1.97; Zn 61: 2.33 0.14 -0.91; Zn 51: 0.26 -2.32 1.12; O 122: -1.33 -2.24 0.03; Zn 39: -2.30 1.53 0.54; O 146: -0.74 2.14 1.68; O 85: 1.48 1.87 -1.60; Zn 38: -0.41 2.36 -1.63; O 84: -2.59 -0.12 1.79; Zn 66: -0.69 -2.57 -1.72; Ga 24: -2.89 -1.40 0.41; Zn 36: -2.34 -0.06 -2.39; O 70: 3.13 -1.65 -0.40; O 117: -1.26 -1.50 -3.25; O 72: 0.28 0.68 3.79; O 101: 2.53 2.01 2.30", "about_this_form": ["The film doesn't go back once this defect is undone, so its changes include a lasting rearrangement."], "nuclei": [{"nucleus": "²H of atom 154", "is": "a hydroxyl's H", "neighbours_(and_how_many_O_each_metal_has)": "nearest O at 0.990 and 1.90 Å; its O has Zn at 2.00 Å (4 O), Zn at 2.12 Å (5 O), Zn at 2.19 Å (5 O)", "C_Q_MHz": {"r²SCAN": 0.224, "LAK": 0.222, "HSE06": 0.224}, "η": {"r²SCAN": 0.01, "LAK": 0.01, "HSE06": 0.02}}, {"nucleus": "¹⁷O of atom 149", "is": "a hydroxyl's O", "neighbours_(and_how_many_O_each_metal_has)": "Zn at 2.00 Å (4 O), Zn at 2.12 Å (5 O), Zn at 2.19 Å (5 O); H at 0.990 Å", "from_the_defect_Å": 0.99, "in_the_perfect_film": "Ga at 1.90 Å (4 O), Zn at 1.99 Å (4 O), Zn at 2.02 Å (4 O), Zn at 2.10 Å (5 O)", "moved_from_there_Å": 1.15, "in_the_perfect_film_in_r²SCAN": {"C_Q_MHz": 3.01, "η": 0.7}, "C_Q_MHz": {"r²SCAN": -4.41, "LAK": -4.71, "HSE06": -4.48}, "η": {"r²SCAN": 0.04, "LAK": 0.04, "HSE06": 0.04}}, {"nucleus": "⁶⁷Zn of atom 39", "is": "the most changed metal within 4 Å", "neighbours": "O at 1.95, 2.03, 2.09, 2.09 and 2.21 Å; nearest metal Zn at 2.67 Å", "from_the_defect_Å": 2.82, "in_the_perfect_film": "O at 1.93, 2.02, 2.03 and 2.22 Å; nearest metal Zn at 2.77 Å", "moved_from_there_Å": 1.97, "in_the_perfect_film_in_r²SCAN": {"C_Q_MHz": 36.7, "η": 0.52}, "C_Q_MHz": {"r²SCAN": 2.5, "LAK": 2.5, "HSE06": 2.8}, "η": {"r²SCAN": 0.65, "LAK": 0.74, "HSE06": 0.5}}], "other_atoms_within_4_Å": {"columns": "the atom (and its neighbours), its distance from the defect in Å, C_Q in MHz in the perfect film in r²SCAN, the same here in r²SCAN, LAK and HSE06, and η here in r²SCAN", "rows": ["O 118 (Zn3, was Zn4) 1.90 2.04 2.91 2.70 3.03 0.03", "Zn 31 (4 O) 2.40 -13.7 12.9 13.1 13.2 0.29", "Zn 61 (5 O, was 4 O) 2.51 -29.8 21.2 21.8 21.2 0.65", "Zn 51 (5 O) 2.59 16.7 -29.0 -29.5 -30.1 0.85", "O 122 (GaZn2, was GaZn3) 2.60 -2.68 5.26 4.93 5.44 0.58", "O 146 (In2Zn2) 2.82 1.99 2.72 2.63 2.83 0.69", "O 85 (Zn4) 2.87 -2.21 1.63 1.48 1.69 0.73", "Zn 38 (3 O, was 4 O) 2.89 37.4 54.6 55.4 55.2 0.37", "O 84 (InGaZn2) 3.15 -2.26 4.77 4.49 4.95 0.55", "Zn 66 (4 O) 3.17 35.9 31.7 32.3 32.0 0.56", "Ga 24 (4 O, was 5 O) 3.23 15.4 23.4 23.5 24.2 0.50", "Zn 36 (4 O) 3.34 13.9 -20.9 -21.0 -21.9 0.53", "O 70 (Ga2Zn2, was GaZn2) 3.56 4.67 -3.12 -3.00 -3.25 0.32", "O 117 (GaZn3) 3.80 -1.97 1.89 1.92 1.91 0.90", "O 72 (InGaZn, was InGaZn2) 3.86 1.79 3.10 2.82 3.30 0.73", "O 101 (Ga2Zn) 3.97 4.65 5.05 4.80 5.17 0.36"]}, "run_times": ["r²SCAN ground state, with core levels and field gradients, in VASP, 2 runs (154 to 155 atoms): 441 to 477 s each on 16 vCPUs (Intel Xeon).", "LAK ground state, with core levels and field gradients, in VASP (155 atoms): 771 s on 16 vCPUs (AMD EPYC).", "HSE06 ground state, with core levels and field gradients, in VASP (155 atoms): 1,959 s on 16 vCPUs (Intel Xeon)."]}